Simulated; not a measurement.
{"formula": "Ge3O4", "space_group": "P4_2/mbc", "property": "electric field gradients and quadrupole couplings", "method": {"name": "r²SCAN", "program": "dft", "known_error": "In our tests on 74 crystals, 83 quadrupole couplings of various elements lay typically 10% from the measured ones, and within 25% four times in five, though small ones can be far off."}, "notes": ["The gradients are for atoms at rest. Vzz is the tensor's principal value of largest size. A coupling is the size of eQVzz/h, for the isotope's tabulated quadrupole moment Q (Stone, IAEA, INDC(NDS)-0833, 2021). A site's number counts its element's sites in the structure's order.", "The remaining notes are on the crystal's structure and ground state.", "The gap in r²SCAN is typically 20 to 30% too narrow, by our tests."], "caution": "The crystal's structure or ground state is in some doubt; see the notes after the results.", "structure": {"cell": {"a": 8.042, "c": 5.641}, "sites": [["Ge", "4d", 0, 0.5, 0.25], ["Ge", "8h", 0.1479, 0.1674, 0], ["O", "8g", 0.3318, 0.8318, 0.25], ["O", "8h", 0.1023, 0.6203, 0]], "relaxed_in": "r²SCAN", "starting_structure": "a guess, made by putting other elements into another crystal's structure, and relaxing or resizing it with learned potentials"}, "values": {"sites": {"Ge1": {"Vzz_1e21_V_per_m2": -1.92, "asymmetry": 0.25, "isotope": "73Ge", "quadrupole_coupling_size_MHz": 9.12, "highest_NQR_line_MHz": 1.51}, "Ge2": {"Vzz_1e21_V_per_m2": -16.0, "asymmetry": 0.37, "isotope": "73Ge", "quadrupole_coupling_size_MHz": 76.0, "highest_NQR_line_MHz": 12.5}, "O1": {"Vzz_1e21_V_per_m2": -10.4, "asymmetry": 0.08, "Vzz_axis": "at 90° to its shortest bond (to Ge)", "isotope": "17O", "quadrupole_coupling_size_MHz": 6.42, "highest_NQR_line_MHz": 1.92}, "O2": {"Vzz_1e21_V_per_m2": -8.44, "asymmetry": 0.08, "Vzz_axis": "at right angles to c", "isotope": "17O", "quadrupole_coupling_size_MHz": 5.22, "highest_NQR_line_MHz": 1.57}}}, "ground_state": {"method": "r²SCAN", "program": "dft", "energy_above_hull_meV_per_atom": 100, "magnetic_order": "none"}, "notes_on_the_results": {"notes": ["By Löwdin's projections, O1's p orbital along the axis of Vzz holds 1.86 electrons, and the two across it 1.57 each on average; O2's p orbital along the axis of Vzz holds 1.80 electrons, and the two across it 1.60 each on average. These counts move charge from anions to cations, so they compare only between sites with like neighbours, and to about 0.03 electron. In our tests such counts followed large changes of a gradient, but not always those of about 10%.", "The remaining notes are on the crystal's structure and ground state.", "Learned potentials relaxed some other structures of this formula and put them higher, and DFT didn't calculate them, so one may still be lower."]}, "run_times": {"this_property": ["r²SCAN single point with electric field gradients (28 atoms, 175 k-points): 8 s on 16 vCPUs (AMD EPYC).", "r²SCAN single point (28 atoms, 175 k-points): 12 s on 16 vCPUs (AMD EPYC).", "Together these used 5.3 vCPU-minutes."]}}